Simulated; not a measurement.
{"formula": "Fe", "space_group": "Im-3m", "property": "relaxed structure and ground state", "method": {"name": "r²SCAN", "program": "dft", "in_general": "The crystal is relaxed with density functional theory in a plane-wave PAW code, using r²SCAN, a meta-GGA functional, with spin. DFT starts from a learned potential's guess (PET-MAD or PET-OMat) where that lies near the starting structure, and from the starting structure too where the guess goes far. A few collinear magnetic orders are tried wherever a moment survives, and the relaxation keeps the starting symmetry unless such an order lowers it. All this is at 0 K, for perfectly ordered crystals, without zero-point energy, spin–orbit coupling, a Hubbard U or long-range dispersion forces.", "caveats": ["In our tests r²SCAN made most magnetic metals' net moments too large, a few by over half. A weak moment can be several times too large, and even a large one may not be real."]}, "notes": ["In our tests r²SCAN made most magnetic metals' net moments too large, a few by over half. A weak moment can be several times too large, and even a large one may not be real."], "values": {"volume_Å3_per_atom": 11.77, "density_g_per_cm3": 7.88, "formation_energy_eV_per_atom": 0.0, "cohesive_energy_eV_per_atom": 4.66, "band_gap_eV": 0.0, "magnetic_order": "ferromagnetic", "net_spin_moment_μB_per_formula_unit": 2.65, "largest_atomic_spin_moment_μB": 2.81}, "structure": {"cell": {"a": 2.866}, "sites": [["Fe", "2a", 0, 0, 0]], "relaxed_in": "r²SCAN", "starting_structure": "a measured one from the Crystallography Open Database", "before_relaxation": {"space_group": "Im-3m", "cell": {"a": 2.865}, "sites": [["Fe", "2a", 0, 0, 0]]}}, "measured": ["Measured at 298 K: a = 2.865 Å (Zhang and Guyot, Physics and Chemistry of Minerals, 1999; COD 9006587). The relaxed volume is 0.1% larger."], "notes_on_the_results": {"notes": ["Relaxed Fe: space group Im-3m, 1 atom in the primitive cell, 11.77 Å³ per atom, 7.88 g/cm³", "Neighbours: Fe has 14 Fe (8 at 2.48 and 6 at 2.87 Å).", "Formation energy: 0.000 eV per atom, from ferromagnetic bcc Fe (space group Im-3m).", "Magnetism: ferromagnetic, with a net moment of 2.65 μB per formula unit (μ₀M = 2.623 T). The moments within atomic spheres, whose radii are about 0.4 of each atom's shortest bond and so grow with it, are Fe 2.81 μB.", "This is the lowest state found from seven collinear starts. On the structure relaxed from parallel spins, rougher runs with fewer k-points give the states these energies in meV per Fe, by the share of Fe–Fe pairs that are opposed: parallel, 0; 1/4 at 2.48 Å and 1/3 at 2.87 Å, +158; half at 2.48 Å and 1/3 at 2.87 Å, +266; half at 2.48 Å and all at 2.87 Å, +344; half at 2.48 Å and 2/3 at 2.87 Å, +365; all at 2.48 Å and none at 2.87 Å, +730. One opposed order ends in a cell of another shape, which differs from this one by a strain of up to 19%, and lies 326 meV per Fe above this state. That isn't a coupling of the spins, so the list's differences are counted instead. An order that turns over less often, as with two layers up and two down, or unevenly, as with one spin in four, lies closer to parallel spins, at +141 meV per Fe with the full k-points, but isn't counted as the best other state. The list leaves out the state without moments, which lies at +1240.", "Band gap (r²SCAN): none, so it is a metal. The density of states at the Fermi level, averaged over about 0.1 eV, is 0.73 per eV per atom. Its spin polarisation is 66%, in favour of the minority spin."]}, "run_times": {"this_calculation": ["r²SCAN single point, 11 runs: from 1 s (1 atom, 10×10×10 k-mesh, spin-polarised) to 17 s (4 atoms, 2,000 k-points, spin-polarised, light settings) on 4 vCPUs (Intel Xeon), summing to 53 s.", "r²SCAN relaxation, 2 runs (1 atom, spin-polarised): 19 s (20×20×20 k-mesh, 7 steps) and 24 s (16,384 k-points, 4 steps) on 4 vCPUs (Intel Xeon).", "r²SCAN relaxation, 5 runs (spin-polarised): from 34 s (2 atoms, 3,872 k-points, 14 steps) to 1.8 min (2 atoms, 8,664 k-points, 7 steps) on 16 vCPUs (Intel Xeon), summing to 5.2 min.", "r²SCAN single point with band energies (1 atom, 16,384 k-points, bands at 514 k-points, spin-polarised): 9 s on 4 vCPUs (Intel Xeon).", "Together these used 89 vCPU-minutes."]}}